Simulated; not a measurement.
{"formula": "RbYCu2Sb2", "space_group": "P-3m1", "property": "orbital make-up of the electronic states", "method": {"name": "r²SCAN+rVV10, with Löwdin's projections of the states", "program": "our DFT code", "known_error": "In our tests on 61 crystals, our DFT code and VASP agreed within 0.05 eV on a centre and 1 point on a share nine times in ten, but another choice of orbitals often changes a share by 10 to 60% of itself, and typically moves a centre by 0.1 eV, or by 0.3 for an early metal's d and 0.7 for a metal's p."}, "notes": ["Our DFT code projects the states on free atoms' orbitals, made orthogonal by Löwdin's method, and our own script averages over energy, so counts and shares are approximate.", "A shell's centre is the mean energy of the middle 80% of its filled states, over all its element's atoms, and its marks are the means around their 10% and 90% points. Its count includes its share of the bonds, so a formally empty shell has one too.", "Energies are from the Fermi level, and states are counted down to −12 eV, or −17 for Rb 4p, Y 4d, Sb 5s and Sb 5p. A shell may have gaps between its marks, so its centre is a mean and needn't be a level. Weight in a distant band can pull a mark far out, and the centre too.", "Densities of states are of both spins, and are converged to about 5%, except beside narrow peaks and in dips. Those at the Fermi level are averaged over about 0.1 eV, so beside a steep edge they take in its tail.", "The empty d shell of Rb isn't projected on, though those of Ca, Sr and Ba are. So the other atoms' figures take in part of that weight, and can read up to about a fifth higher than they would beside one of those three.", "The rest of the states lies in shells that aren't named, such as most elements' outer s, or in no orbital, as between the atoms. Most metals' empty p shells aren't projected on, so their neighbours' counts and shares take in part of that weight.", "The d shell of Y is wide enough to take in part of the neighbours' states, so its weight in the filled states and at the Fermi level can be too high.", "These states are calculated without spin–orbit coupling, which would split Rb 4p and Sb 5p."], "values": {"filled_shells": {"Rb 4p": {"electrons_per_atom": 6.0, "centre_eV": -12.34, "lower_mark_eV": -12.5, "upper_mark_eV": -12.2}, "Y 4d": {"electrons_per_atom": 2.1, "centre_eV": -2.96, "lower_mark_eV": null, "upper_mark_eV": -0.9}, "Cu 3d": {"electrons_per_atom": 9.8, "centre_eV": -3.25, "lower_mark_eV": -4.0, "upper_mark_eV": -2.3}, "Sb 5s": {"electrons_per_atom": 1.6, "centre_eV": -9.75, "lower_mark_eV": -10.4, "upper_mark_eV": -6.3}, "Sb 5p": {"electrons_per_atom": 4.2, "centre_eV": -2.82, "lower_mark_eV": -5.0, "upper_mark_eV": -1.1}}, "states_at_the_fermi_level_per_eV_per_atom": 0.18, "mean_states_per_eV_per_atom_in_ranges_from_the_fermi_level": {"−1.5 to 0 eV": 0.4, "−0.3 to 0 eV": 0.096, "0 to 0.3 eV": 0.21, "0 to 1.5 eV": 0.26}, "shares_at_the_fermi_level_percent": {"Y 4d": 49, "Sb 5p": 28, "Cu 3d": 8, "Sb 5s": 2, "the rest": 14}, "states_at_the_fermi_level_per_eV_per_atom_of_its_element": {"Y 4d": 0.54, "Cu 3d": 0.042, "Sb 5s": 0.009, "Sb 5p": 0.16}}, "structure": {"cell": {"a": 4.409, "c": 9.337}, "sites": [["Rb", "1a", 0, 0, 0], ["Y", "1b", 0, 0, 0.5], ["Cu", "2d", "1/3", "2/3", 0.3174], ["Sb", "2d", "1/3", "2/3", 0.7097]], "relaxed_in": "r²SCAN+rVV10", "starting_structure": "a calculated one from the Alexandria database"}, "ground_state": {"method": "r²SCAN+rVV10", "program": "our DFT code", "energy_above_hull_meV_per_atom": 8, "magnetic_order": "none"}, "notes_on_the_results": {"notes": ["Part of Y 4d lies far down, among the s bands, which pull its lower mark down to −7.8 eV, so that isn't given as a value.", "Within 1.5 eV of the Fermi level the density of states, per eV and atom and averaged over about 0.1 eV, is highest (1.38) at −1.10 eV. It stays above half of that from −1.28 to −0.98 eV. Within 1.5 eV of the Fermi level it is lowest (0.058) at −0.30 eV."]}, "run_times": {"this_property": ["Our DFT code, r²SCAN+rVV10 single point with density of states (6 atoms, 324 k-points, 2,023-point k-mesh for the density of states): 54 s on 16 vCPUs (Intel Xeon)."]}}